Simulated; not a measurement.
{"formula": "RbTlS5", "space_group": "Cm", "property": "relaxed structure and formation energy", "method": {"name": "r²SCAN+rVV10", "program": "our DFT code"}, "notes": ["A learned potential took the relaxation's first steps, and DFT finished it. No distortion of lower symmetry was looked for, except any that an order of spins or orbitals brings, so the crystal may be unstable against one.", "The values with spin–orbit coupling rest on a further run, with no atom moved. All the others leave it out. In our tests on six compounds, our DFT code and VASP differed by 0.01 eV per atom on average in the coupling's effect on the formation energy.", "The hull is built from a list of measured and predicted phases of these elements, in the same method. Most of those were relaxed by a learned potential and then loosely by DFT, which in a few left the potential's cell as it was.", "Without spin–orbit coupling, which lowers free atoms of Tl, Pb, Bi and Po, the cohesive energy is too high.", "A label such as S1 counts that element's sites, in the structure's order.", "The formation energy is relative to bcc Rb, hcp Tl and orthorhombic S₈.", "Our list of phases has no other structure of this formula, so none was compared.", "The gap in r²SCAN+rVV10 is typically 20 to 30% too narrow, by our tests."], "caution": "Some of these results are doubtful; see the notes after them.", "structure": {"cell": {"a": 10.278, "b": 9.018, "c": 4.331, "beta": 109.13}, "sites": [["Rb", "2a", 0, 0, 0], ["Tl", "2a", 0.3787, 0, 0.8416], ["S", "2a", 0.6961, 0, 0.2133], ["S", "4b", -0.0029, 0.2798, 0.4858], ["S", "4b", 0.196, 0.3133, 0.4939]], "relaxed_in": "r²SCAN+rVV10", "before_relaxation": {"source": "a guess, made by putting other elements into another crystal's structure, and relaxing or resizing it with learned potentials", "space_group": "Cm", "cell": {"a": 10.791, "b": 8.989, "c": 4.524, "beta": 106.22}, "sites": [["Rb", "2a", 0, 0, 0], ["Tl", "2a", 0.4218, 0, 0.8756], ["S", "2a", 0.7165, 0, 0.238], ["S", "4b", 0.0278, 0.2732, 0.5121], ["S", "4b", 0.2133, 0.309, 0.4977]]}}, "values": {"formation_energy_eV_per_atom": -0.451, "energy_above_hull_meV_per_atom": 19, "cohesive_energy_eV_per_atom": 3.1, "band_gap_eV": 1.55, "gap_is_direct": false, "least_direct_gap_eV": 1.85, "density_g_per_cm3": 3.94, "volume_Å3_per_atom": 27.09, "magnetic_order": "none", "formation_energy_with_spin_orbit_eV_per_atom": -0.432, "band_gap_with_spin_orbit_eV": 1.48, "least_direct_gap_with_spin_orbit_eV": 1.79, "dimensions_of_bonding": 3, "is_polar": true, "nearest_neighbours_Å": {"S–S": 2.05, "Tl–S": 3.0, "Rb–S": 3.29}, "neighbours": {"Rb": "10 S at 3.29 to 3.79 Å [2 more S at 4.44 Å]", "Tl": "7 S at 3.00 to 3.45 Å [2 more S at 3.93 Å]", "S1": "2 S at 2.08 Å (108° apart), 1 Tl at 3.13 Å and 1 Rb at 3.54 Å", "S2": "1 S at 2.05 Å, 2 Tl at 3.00 and 3.31 Å and 2 Rb at 3.29 and 3.36 Å", "S3": "2 S at 2.05 and 2.08 Å (107° apart), 1 Tl at 3.45 Å and 2 Rb at 3.59 and 3.71 Å"}, "lowest_mixture_of_other_formulas": [{"formula": "Rb2S5", "space_group": "P2_12_12_1", "share_of_atoms": 0.5, "formation_energy_eV_per_atom": -0.74, "structure_is_from": "the Materials Project"}, {"formula": "Tl2S5", "space_group": "P2_12_12_1", "share_of_atoms": 0.5, "formation_energy_eV_per_atom": -0.2, "structure_is_from": "the Materials Project"}], "energy_above_that_mixture_meV_per_atom": 19}, "notes_on_the_results": {"notes": ["The crystal's relaxation moved far from the starting structure.", "Through its 7 S, Tl shares edges with 2 Tl. That count leaves out Rb.", "No moments survive from a start with parallel spins.", "The band gap is indirect, from a point near k = (0, 0.44, 0.5) to the zone-boundary point k = (1, 0, 0). The least direct gap lies at a point near k = (0.04, 0.39, 0.2). Here k is in the reciprocal axes of the conventional cell."], "on_the_method": {"known_error": "On compounds with a large volume per atom in our tests, it missed measured formation enthalpies by 0.06 eV per atom and volumes by 1.7% on average. Its competing phases and elements may have used any of our builds. Put on one zero, their energies agreed within 0.13 meV per atom in nine of ten, but about one magnetic run in fifty ended in another state."}}, "run_times": {"relaxation_and_ground_state": ["The learned potential PET-MAD, first guess at the structure, which DFT may not use (7 atoms): 11 s on 4 vCPUs (AMD EPYC).", "Our DFT code, r²SCAN+rVV10 single point, 2 runs (7 atoms): 8 s (36 k-points) and 21 s (45 k-points, spin-polarised) on 4 vCPUs (Intel Xeon).", "Our DFT code, r²SCAN+rVV10 relaxation, 2 runs (7 atoms): 14 s (48 k-points, 3 steps) and 36 s (45 k-points, 11 steps) on 4 vCPUs (Intel Xeon).", "Our DFT code, r²SCAN+rVV10 relaxation (7 atoms, 216 k-points, 4 steps): 7 s on 16 vCPUs (AMD EPYC).", "Our DFT code, r²SCAN+rVV10 single point with band energies, 3 runs (7 atoms, 48 k-points): from 12 s (bands at 24 k-points) to 21 s (bands at 90 k-points) on 4 vCPUs (Intel Xeon), summing to 50 s.", "Our DFT code, r²SCAN+rVV10+SOC single point with band energies (7 atoms, 36 k-points, bands at 13 k-points): 10 s on 16 vCPUs (Intel Xeon).", "Together these used 14 vCPU-minutes."]}}